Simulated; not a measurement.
{"formula": "Mg2Pt3O8", "space_group": "C2/m", "property": "point defect", "of": {"defect": "Dy on Pt's site", "site": ["Pt", "4h", 0, 0.2516, 0.5]}, "method": {"name": "HSE06 supercell at one k-point, with the atoms held where r²SCAN left them after a search in PBEsol, and corrected for its size, with the 4f electrons of Dy held in the core, as many as Dy³⁺ has", "program": "VASP 6.6.1, with our DFT code for the band gap and the permittivities, and pydefect 0.10.1 for the correction", "known_error": "This sort of defect wasn't checked systematically, but donors' levels deeper than 0.1 eV were 0.3 eV from measured ones on average, and anion vacancies' 0.5 eV; any level at which the 4f shell of Dy gains or loses an electron is missing, and so is any charge that needs one; it binds localised holes less deeply than our study in r²SCAN, by up to 2 eV in the widest gaps."}, "notes": ["Charges from +1 to −1 were calculated, in a supercell of 78 atoms whose images lie 9.6 Å apart. There, at one mean-value k-point, away from Γ, VASP relaxed nine defect structures with PBEsol, and then, with r²SCAN, the best at each charge that the defect held. A relaxation stops, often at its first step in the second functional, once it is predicted to gain under 4 meV more in the first or 8 meV in the second, and that gain is counted. One that runs out of steps may have up to 50 meV left. The size correction (after Kumagai and Oba) uses a static permittivity of 7.3 to 10.3 by axis. Of two sites it is on the one that is lowest at a charge of −1, by 0.29 eV in PBEsol. Its other charges were started only there, and on another site its levels may differ.", "The 4f electrons of Dy are held in the core, so any band edge, level or trapping that they would bring is left out.", "Only the nearest neighbours are listed, so longer bonds may be left out.", "In such a compound of Pt, HSE06's gap may be too wide as well as too narrow, and the levels' depths err with it.", "The remaining notes are on the crystal's structure and ground state.", "In our tests on compounds of Rh, Ir, Pd, Pt or Au with oxygen or a halogen, the gap in r²SCAN was typically 30 to 50% narrower than HSE06's, which may itself be too wide."], "values": {"host_band_gap_eV": 3.04, "stable_charges": [0, -1], "further_charges_may_be_stable": true, "transition_levels": [{"charges": "0/-1", "above_valence_band_eV": 0.48, "below_conduction_band_eV": 2.56}]}, "structure": {"cell": {"a": 9.634, "b": 6.03, "c": 5.297, "beta": 100.75}, "sites": [["Mg", "4i", 0.2976, 0, 0.9202], ["Pt", "2a", 0, 0, 0], ["Pt", "4h", 0, 0.2516, 0.5], ["O", "4i", 0.1046, 0, 0.3645], ["O", "4i", 0.3961, 0, 0.6274], ["O", "8j", 0.1224, 0.2276, 0.8574]], "relaxed_in": "r²SCAN", "starting_structure": "a calculated one from the Alexandria database"}, "ground_state": {"method": "r²SCAN", "program": "our DFT code", "energy_above_hull_meV_per_atom": 35, "magnetic_order": "none"}, "notes_on_the_results": {"notes": ["VASP then ran HSE06 on three of the defect's structures and on the perfect cell, with the atoms held. Those are the states that were stable in r²SCAN or might become so, and the hybrid hasn't tested any other charge. The valence-band top is the perfect cell's highest level, moved by r²SCAN's step from its k-point to the true top, and the gap of 3.0 eV is HSE06's by our DFT code. These values leave out spin–orbit coupling, which widens the ground state's gap by 0.04 eV.", "As the Fermi level rises through the gap, the defect's charge goes from 0 to −1. (0/−1) lies 0.48 eV above the valence-band top and 2.56 eV below the conduction-band bottom. No positive state was found to be stable in the gap (but no starting structure put a second hole into the first one's distortion).", "Counting from the valence-band top, the study from r²SCAN's energies, in the same gap, has (0/−1) at 0.57 eV. That study's energy at a charge of 0 isn't plain r²SCAN's, whose self-interaction tends to spread a carrier. The trapped hole's energy is taken from its orbital, as calculated in the same structure without that carrier.", "At a charge of −1, it has 6 O at 2.15 to 2.30 Å, where Pt had 6 O at 1.99 to 2.04 Å. At a charge of 0, with one unpaired electron and 59% of the atoms' spin on one Pt and two O, it has 6 O at 2.12 to 2.31 Å, where Pt had 6 O at 1.99 to 2.04 Å.", "With self-interaction taken out, the study in r²SCAN traps a hole 0.57 eV from the valence-band top, at a charge of 0. Methods can differ by half an eV or more on such a carrier, even on one structure.", "The remaining notes are on the crystal's structure and ground state.", "Another structure of this formula, one built by analogy with a form of Ca₂Pt₃O₈, in space group R-3m, lies 8 meV per atom below the crystal."]}, "run_times": {"this_property": ["Our DFT code, r²SCAN single point (13 atoms, 72 k-points): 11 s on 4 vCPUs (Intel Xeon).", "Our DFT code, HSE06 single point with band energies (13 atoms, 75 k-points, bands at 6 k-points): 98 s on 16 vCPUs (Intel Xeon).", "Our DFT code, r²SCAN single point with band energies (13 atoms, 135 k-points, bands at 4 k-points): 14 s on 4 vCPUs (Intel Xeon).", "Our DFT code, r²SCAN DFPT Γ-point phonons, permittivity and Born charges with their ground state (13 atoms, 5×5×5 k-mesh, further k-points of its own for the field's response): 51 s on 16 vCPUs (AMD EPYC).", "pydefect, finite-size charge corrections, 16 runs: 1 to 3 s each on 4 vCPUs, summing to 33 s.", "Its runs, timed or not, include those on the perfect crystal, and the semilocal search for the defect's structures."]}}